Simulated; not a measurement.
{"formula": "ZrSiO4", "space_group": "I4_1/amd", "property": "point defect", "of": {"defect": "O vacancy"}, "method": {"name": "r²SCAN supercell at one k-point, searched from several starting structures in PBEsol, corrected for its size, and set against HSE06's band edges, with the energies of the states that are stable or nearly so from a larger supercell of 252 atoms", "program": "VASP 6.6.1, with our DFT code for the band edges and the permittivity, and pydefect 0.10.1 for the correction", "known_error": "Seven anion vacancies' levels were 0.6 eV from measured ones on average; formation energies were 0.5 eV off for Schottky and Frenkel pairs, nearly all in halides, and a like calculation of neutral oxygen vacancies was 0.8 eV off; those tests had no larger supercell."}, "notes": ["Charges from +2 to −4 were calculated, in a supercell of 96 atoms whose images lie 11.1 Å apart. There, at one mean-value k-point, away from Γ, VASP relaxed 13 defect structures with PBEsol, and then, with r²SCAN, the best at each charge that the defect held. A relaxation stops, often at its first step in the second functional, once it is predicted to gain under 4 meV more in the first or 8 meV in the second, and that gain is counted. One that runs out of steps may have up to 50 meV left. The size correction (after Kumagai and Oba) uses a static permittivity of 11.9 to 12.6 by axis.", "The remaining notes are on the crystal's structure and ground state.", "The gap in r²SCAN is typically 20 to 30% too narrow, by our tests."], "caution": "Some of these results are doubtful; see the notes after them.", "values": {"host_band_gap_eV": 6.45, "stable_charges": [2, 0, -1, -2], "further_charges_may_be_stable": true, "transition_levels": [{"charges": "+2/0", "above_valence_band_eV": 3.24, "below_conduction_band_eV": 3.21}, {"charges": "0/-1", "above_valence_band_eV": 5.86, "below_conduction_band_eV": 0.58}, {"charges": "-1/-2", "above_valence_band_eV": 5.9, "below_conduction_band_eV": 0.54}], "formation_energy_with_fermi_level_at_valence_band_top_eV": {"+2": -5.06, "+1": -1.6, "0": 1.42, "-1": 7.28, "-2": 13.18}, "formation_energy_with_fermi_level_in_mid_gap_eV": 1.39, "growth_for_these_energies": {"favours_the_defect": "most", "chemical_potentials_from_elements_at_0_K_eV": {"O": -4.64}, "in_equilibrium_with": ["solid ZrSi from the Materials Project"]}, "opposite_growth": {"chemical_potentials_from_elements_at_0_K_eV": {"O": -1.1}, "in_equilibrium_with": ["O₂ gas at 1000 K and 1 bar"], "adds_to_formation_energy_eV": 3.54}, "unpaired_electrons": {"+2": 0, "0": 0, "-1": 1, "-2": 2}, "capture_of_a_carrier": {"charge_before": 1, "captures": "electron", "zero_phonon_line_eV": 3.43, "relaxation_energy_eV": 1.23, "mean_phonon_energy_meV": 69, "huang_rhys_factor": 17.9, "classical_barrier_to_nonradiative_capture_eV": 0.99, "emission_peak_if_radiative_eV": 2.21, "emission_width_at_300_K_eV": 0.73}}, "structure": {"origin_choice": 2, "cell": {"a": 6.624, "c": 5.989}, "sites": [["Zr", "4a", 0, 0.75, 0.125], ["Si", "4b", 0, 0.25, 0.375], ["O", "16h", 0, 0.066, 0.1959]], "relaxed_in": "r²SCAN", "starting_structure": "a measured one from the Crystallography Open Database"}, "ground_state": {"method": "r²SCAN", "program": "our DFT code", "energy_above_hull_meV_per_atom": 0, "magnetic_order": "none"}, "notes_on_the_results": {"notes": ["Aligned by the mean electrostatic potential, HSE06's valence-band top lies 0.81 eV below r²SCAN's, and its conduction-band bottom 0.40 eV above r²SCAN's, whose gap is 5.23 eV with the supercell's settings. Unless it is said below, a deep level stays put while those edges move, so its depth changes by that edge's shift.", "With r²SCAN, VASP also relaxed the states that are stable or nearly so in a larger supercell, of 252 atoms whose images lie 14.5 Å apart, and corrected them likewise. That changed their energies by +0.03 eV at +2, +0.01 eV at +1, +0.01 eV at 0, +0.04 eV at −1, +0.13 eV at −2, +0.18 eV at −3 and +0.19 eV at −4. The results include those changes, while the structures, the relaxation that follows a capture and any other state's energy are the first cell's. Counting from the valence-band top, the first cell alone gave (+2/0) at 3.25 eV; (0/−2) at 5.82 eV; (−2/−3) at 6.25 eV. Not all of that is settled.", "The level (+2/0) takes more than one electron at once (negative U), and there the charge +1 lies 0.22 eV higher.", "At a charge of +2, its nearest Si (at first 1.62 Å away) moves about 0.85 Å outwards. At a charge of 0, its nearest Si (at first 1.62 Å away) moves about 0.2 Å inwards. At a charge of −1, with one unpaired electron and 69% of the atoms' spin on one Zr, its nearest Si (at first 1.62 Å away) moves about 0.25 Å inwards. At a charge of −2, with two unpaired electrons and 82% of the atoms' spin on two Zr, its nearest Si (at first 1.62 Å away) moves about 0.3 Å inwards. At a charge of −3, with one unpaired electron and 60% of the atoms' spin on one Zr, its nearest Si (at first 1.62 Å away) moves about 0.35 Å inwards.", "At a charge of +1 the defect can capture an electron from the conduction-band bottom, which frees 3.43 eV. The atoms then move, by 2.1 amu^½ Å in mass-weighted distance, and give 1.23 eV to phonons, so the emission peaks at 2.21 eV. Of that relaxation, 0.34 eV is the correction for the cell's size, mostly for the ions' polarisation beyond it. The motion and its forces are only those within the cell. By the forces that set off that motion, the phonons' mean energy is 69 meV, and so the Huang–Rhys factor is 18. That makes the band 0.68 eV wide at half its height in the cold, and 0.73 eV at 300 K. The two states' parabolas cross 0.99 eV up, which is the classical barrier to capture without light. Any error in HSE06's gap passes into these energies. This capture is at the level (+1/0), 3.01 eV above the valence-band top and 3.43 eV below the conduction-band bottom. That isn't among the levels above, since the state at a charge of +1 misses being stable by 0.22 eV where it comes nearest. In that state, with one unpaired electron and 36% of the atoms' spin on one Si, its nearest Si (at first 1.62 Å away) moves by under 0.05 Å on average. Stiff modes rule the phonons' mean energy, so the Huang–Rhys factor is a lower bound. The electron is taken from its band's edge, though by this method it first traps itself in this crystal, by 0.57 eV, which would lower the zero-phonon line by as much. In our tests in GaN, this method's emission peaks were 0.15 to 0.9 eV too low.", "At a charge of −3 the defect has more electrons than its kind usually holds. The extra electrons may be trapped on the host's atoms beside it, and no run shows whether they would be lower if trapped far away.", "A charge more negative than −2 would be unusual for this defect, and isn't counted. Whether a charge more negative than −2 is stable isn't known, since that turns on an energy that this method can't give.", "These numbers aren't settled, and are only for information. With the Fermi level at the valence-band top, the formation energy came out at 19.49 eV at a charge of −3 and 26.30 eV at −4. Counted from the valence-band top, the runs put the level (−2/−3) at 6.31 eV.", "O₂ is taken as no richer than at 1000 K and 1 bar, and all else is at 0 K. With the Fermi level less than 2.53 eV above the valence-band top its energy is below zero, so it would form until it had pushed the Fermi level back.", "By this method, the last electron at a charge of −1 and −2 is bound hardly more deeply, if at all, than one that traps itself in the perfect crystal, which gains 0.57 eV with its self-interaction avoided. So it may belong or pass to the host, and those charges may not be stable. The charge −1 is stable by only 0.02 eV, which is within this method's error, so it may not be stable at all. Each charge's spin was chosen in PBEsol, at a k-point that splits degenerate levels, so a higher one may be the true one. HSE06 often makes so wide a gap too narrow, by a few tenths of an eV or, in the widest, by over 2 eV, so levels may lie further from one edge or both than is given, and one just inside the true gap may be missed. The edges' error also passes into the formation energies of charged states, and of those with a shallow or localised carrier."]}, "run_times": {"this_property": ["Our DFT code, r²SCAN single point (12 atoms, 4×4×4 k-mesh): 5 s on 4 vCPUs (AMD EPYC).", "Our DFT code, HSE06 single point with band energies (12 atoms, 45 k-points, bands at 5 k-points): 21 s on 16 vCPUs (AMD EPYC).", "Our DFT code, r²SCAN single point with band energies (12 atoms, 192 k-points, bands at 4 k-points): 8 s on 4 vCPUs (AMD EPYC).", "Our DFT code, r²SCAN DFPT Γ-point phonons, permittivity and Born charges with their ground state (12 atoms, 4×4×4 k-mesh, further k-points of its own for the field's response): 8 s on 16 vCPUs (AMD EPYC).", "pydefect, finite-size charge corrections, 25 runs: 1 to 3 s each on 4 vCPUs, summing to 50 s.", "Its runs, timed or not, include those on the perfect crystal, and any on an element, but not those behind its hull of competing phases."]}}